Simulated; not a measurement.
{"formula": "Sn3Sb", "space_group": "P4/mmm", "property": "relaxed structure and formation energy", "method": {"name": "r²SCAN+rVV10", "program": "dft"}, "notes": ["A learned potential took the relaxation's first steps, and DFT finished it. No distortion of lower symmetry was looked for, except any that an order of spins or orbitals brings, so the crystal may be unstable against one.", "The values with spin–orbit coupling rest on a further run, with no atom moved. All the others leave it out.", "The hull is built from a list of measured and predicted phases of these elements, in the same method. Most of those were relaxed by a learned potential and then loosely by DFT, which in a few left the potential's cell as it was.", "The states at the Fermi level are averaged over about 0.1 eV.", "A label such as Sn1 counts that element's sites, in the structure's order.", "The formation energy is relative to grey Sn and rhombohedral Sb."], "structure": {"cell": {"a": 4.314, "c": 6.085}, "sites": [["Sn", "1a", 0, 0, 0], ["Sn", "1b", 0, 0, 0.5], ["Sn", "1c", 0.5, 0.5, 0], ["Sb", "1d", 0.5, 0.5, 0.5]], "relaxed_in": "r²SCAN+rVV10", "before_relaxation": {"source": "a calculated one from the Alexandria database", "space_group": "P4/mmm", "cell": {"a": 4.361, "c": 6.198}, "sites": [["Sn", "1a", 0, 0, 0], ["Sn", "1b", 0, 0, 0.5], ["Sn", "1c", 0.5, 0.5, 0], ["Sb", "1d", 0.5, 0.5, 0.5]]}}, "values": {"formation_energy_eV_per_atom": 0.053, "energy_above_hull_meV_per_atom": 60, "cohesive_energy_eV_per_atom": 3.25, "band_gap_eV": 0.0, "states_at_fermi_level_per_eV_per_atom": 0.55, "unenhanced_sommerfeld_coefficient_mJ_per_K2_per_mol_of_atoms": 1.3, "density_g_per_cm3": 7.01, "volume_Å3_per_atom": 28.31, "magnetic_order": "none", "formation_energy_with_spin_orbit_eV_per_atom": 0.054, "band_gap_with_spin_orbit_eV": 0.0, "states_at_fermi_level_with_spin_orbit_per_eV_per_atom": 0.58, "dimensions_of_bonding": 3, "is_polar": false, "nearest_neighbours_Å": {"Sn–Sb": 3.04, "Sn–Sn": 3.04}, "neighbours": {"Sn1": "6 Sn (2 at 3.04 and 4 at 3.05 Å) [octahedron]", "Sn2": "2 Sn at 3.04 Å and 4 Sb at 3.05 Å", "Sn3": "2 Sb at 3.04 Å and 4 Sn at 3.05 Å", "Sb": "6 Sn (2 at 3.04 and 4 at 3.05 Å) [octahedron]"}, "lowest_mixture_of_other_formulas": [{"formula": "SnSb", "space_group": "C2/m", "share_of_atoms": 0.5, "formation_energy_eV_per_atom": -0.014, "structure_is_by_analogy": true}, {"formula": "Sn", "share_of_atoms": 0.5}], "energy_above_that_mixture_meV_per_atom": 60}, "notes_on_the_results": {"notes": ["Another structure of this formula, one from the Materials Project in space group C222, lies 23 meV per atom above the crystal.", "No lower state came from starting with parallel or opposed spins."], "on_the_method": {"known_error": "On compounds with a large volume per atom in our tests, it missed measured formation enthalpies by 0.06 eV per atom and volumes by 1.7% on average. Its competing phases and elements may have used any of our builds. Put on one zero, their energies agreed within 0.13 meV per atom in nine of ten, but about one magnetic run in fifty ended in another state."}}, "run_times": {"relaxation_and_ground_state": ["The learned potential PET-MAD, first guess at the structure, which DFT may not use (4 atoms): 9 s on 4 vCPUs (AMD EPYC).", "r²SCAN+rVV10 single point, 8 runs: from 6 s (4 atoms, 256 k-points, light settings) to 15 s (8 atoms, 128 k-points, spin-polarised, light settings) on 4 vCPUs (AMD EPYC), summing to 79 s.", "r²SCAN+rVV10 relaxation (4 atoms, 360 k-points, 5 steps): 10 s on 4 vCPUs (AMD EPYC).", "r²SCAN+rVV10 relaxation (4 atoms, 1,936 k-points, 6 steps): 14 s on 16 vCPUs (AMD EPYC).", "r²SCAN+rVV10 single point with band energies (4 atoms, 392 k-points, bands at 193 k-points): 9 s on 4 vCPUs (AMD EPYC).", "r²SCAN+rVV10 single point with density of states (4 atoms, 1,372 k-points): 19 s on 4 vCPUs (AMD EPYC).", "r²SCAN+rVV10+SOC single point with density of states (4 atoms, 1,372 k-points): 19 s on 16 vCPUs (AMD EPYC).", "Together these used 17 vCPU-minutes."]}}